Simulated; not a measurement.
{"formula": "Ba2Pd4ZnAs3", "space_group": "P-4m2", "property": "Bader charges", "method": {"name": "r²SCAN, with Bader's analysis of the density", "program": "our DFT code", "known_error": "In our tests on over 100 crystals, our DFT code's and VASP's mean charges of an element differed by 0.01 e in the median, and by about 0.3 e at most, in perchlorates, where our DFT code's match a calculation with all the electrons."}, "notes": ["Sites are numbered by element in the order of the structure's list, and are given only where an element's atoms differ by 0.05 e or more.", "A Bader charge is not an oxidation state: in a salt it's usually smaller, and in an alloy it also counts how the atoms share the space.", "Our own script averages the atoms' charges, and gives any maximum of the density on a bond between two like atoms of a non-metal or metalloid to those atoms.", "Electrons between the atoms, as in an electride, count as an atom's unless the density has a maximum there."], "values": {"mean_charges_e": {"Ba": 1.28, "Pd": -0.41, "Zn": 0.32, "As": -0.42}, "charges_of_unlike_sites_e": {"Pd1": -0.27, "Pd2": -0.28, "Pd3": -0.55}, "mean_basin_volumes_Å3": {"Ba": 24.3, "Pd": 20.3, "Zn": 15.2, "As": 21.3}}, "structure": {"cell": {"a": 4.518, "c": 10.241}, "sites": [["Ba", "2g", 0, 0.5, 0.2495], ["Pd", "1a", 0, 0, 0], ["Pd", "1b", 0.5, 0.5, 0], ["Pd", "2g", 0, 0.5, 0.6173], ["Zn", "1c", 0.5, 0.5, 0.5], ["As", "1d", 0, 0, 0.5], ["As", "2g", 0, 0.5, 0.8752]], "relaxed_in": "r²SCAN", "starting_structure": "a calculated one from the Alexandria database"}, "ground_state": {"method": "r²SCAN", "program": "our DFT code", "energy_above_hull_meV_per_atom": 68, "magnetic_order": "none"}, "run_times": {"this_property": ["Our DFT code, r²SCAN single point with Bader charges (10 atoms, 432 k-points): 52 s on 4 vCPUs (AMD EPYC)."]}}